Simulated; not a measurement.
{"formula": "Rb3ScCl6", "space_group": "Fm-3m", "property": "lattice thermal conductivity", "of": {"temperature_K": 300}, "method": {"name": "harmonic phonons by finite displacements in r²SCAN+rVV10", "program": "Our DFT code for the forces and phonopy 4.13 for the interpolation, with our own scripts for the force constants and sums", "known_error": "In our tests of r²SCAN, 11 of 136 crystals with a measured structure had an imaginary mode, and in 7 crystals whose lowest mode was at 20i to 73i cm⁻¹, VASP's lay within 9 cm⁻¹ of it."}, "notes": ["The remaining notes are on the crystal's structure and ground state.", "A real form can lie above another if it is made at high pressure or temperature. DFT can also misrank two forms, as r²SCAN puts rutile above anatase, and hcp Co above bcc.", "The gap of a halide in r²SCAN+rVV10 is typically 25 to 35% too narrow, by our tests."], "caution": "Some of these results are doubtful; see the notes after them.", "structure": {"cell": {"a": 10.97}, "sites": [["Rb", "4a", 0, 0, 0], ["Rb", "8c", 0.25, 0.25, 0.25], ["Sc", "4b", 0.5, 0.5, 0.5], ["Cl", "24e", 0.2748, 0, 0]], "relaxed_in": "r²SCAN+rVV10", "starting_structure": "a measured one from the Crystallography Open Database"}, "values": {"conductivity_W_per_m_K": null}, "ground_state": {"method": "r²SCAN+rVV10", "program": "our DFT code", "energy_above_hull_meV_per_atom": 77, "magnetic_order": "none"}, "notes_on_the_results": {"notes": ["No conductivity was calculated, since the Boltzmann equation needs every phonon to be real.", "There are imaginary modes at 6 of the 6 wavevectors that were calculated. The lowest calculated mode is 61i cm⁻¹ at Γ. It has 100% of its kinetic energy on Cl. Cl moves furthest. So the crystal would distort at 0 K, unless zero-point motion prevents it. Heat can make such a structure stable, which harmonic phonons can't show.", "The remaining notes are on the crystal's structure and ground state.", "Its volume ends 8% larger than in the measured structure from which it began, which is beyond the usual error.", "The crystal lies 77 meV per atom above another structure of this formula, one built by analogy with a form of K₃ScCl₆, in space group P2_1/c."]}, "run_times": {"this_property": ["Our DFT code, r²SCAN+rVV10 single point (10 atoms, 4×4×4 k-mesh): 10 s on 4 vCPUs (AMD EPYC).", "Our DFT code, r²SCAN+rVV10 single point, 24 runs: from 8 s (10 atoms, 4×4×4 k-mesh) to 29 s (40 atoms, 16 k-points) on 16 vCPUs, summing to 7.5 min.", "Our DFT code, r²SCAN DFPT permittivity and Born charges with their ground state (10 atoms, 3×3×3 k-mesh, further k-points of its own for the field's response): 21 s on 4 vCPUs (AMD EPYC).", "phonopy, phonon spectrum and thermal properties from given force constants (10 atoms): 2 s on 4 vCPUs (AMD EPYC).", "phonopy, phonon density of states from given force constants (10 atoms): 3 s on 4 vCPUs (AMD EPYC).", "Together these used 2.0 vCPU-hours."]}}